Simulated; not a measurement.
{"formula": "TlScTe2", "space_group": "P6_3/mmc", "property": "effective masses", "method": {"name": "r²SCAN+rVV10 without spin–orbit coupling or phonons, as the bare bands' conductivity masses, averaged over each edge's carriers at 300 K", "program": "The DFT code and BoltzTraP2 26.3.1", "known_error": "Without spin–orbit coupling, masses in compounds of Tl, Pb, Bi, Po or At can be far off, and in our tests on two lead chalcogenides were about four times the measured ones or more."}, "notes": ["A carrier's mass is the harmonic mean over directions.", "The distance to the next band is the least at one k-point, among the states within 0.1 eV of the edge.", "Spin–orbit coupling on its heavy atoms can change the masses markedly.", "The remaining notes are on the crystal's structure and ground state.", "The ground state's two gaps alone don't show whether spin–orbit coupling has inverted the bands.", "With spin–orbit coupling a gap in r²SCAN+rVV10 is usually too narrow, unless the bands are inverted, so it needn't be nearer the real one than the gap without."], "caution": "Some of these results are doubtful; see the notes after them.", "values": {"electron_mass_mₑ": 0.78, "electron_masses_by_direction_mₑ": {"in the ab plane": 0.55, "along c": 4.2}, "electron_density_of_states_mass_mₑ": 2.7, "effective_density_of_conduction_states_at_300_K_per_cm3": 1.1e+20, "conduction_bottom_at": "M", "distance_to_the_next_conduction_band_eV": 0.0, "hole_mass_mₑ": 0.21, "hole_masses_by_direction_mₑ": {"in the ab plane": 0.31, "along c": 0.13}, "hole_density_of_states_mass_mₑ": 0.22, "effective_density_of_valence_states_at_300_K_per_cm3": 2.7e+18, "valence_top_at": "Γ", "distance_to_the_next_valence_band_eV": 0.7}, "structure": {"cell": {"a": 4.204, "c": 16.247}, "sites": [["Tl", "2c", "1/3", "2/3", 0.25], ["Sc", "2a", 0, 0, 0], ["Te", "4f", "1/3", "2/3", 0.602]], "relaxed_in": "r²SCAN+rVV10", "starting_structure": "a guess, made by putting other elements into another crystal's structure, and relaxing or resizing it with learned potentials"}, "ground_state": {"method": "r²SCAN+rVV10", "program": "dft", "energy_above_hull_meV_per_atom": 0, "magnetic_order": "none"}, "notes_on_the_results": {"notes": ["HSE06 puts the conduction bottom at K, so the electrons' masses may differ from these.", "With spin–orbit coupling the conduction bottom is at K, so the electrons' masses may differ from these.", "The remaining notes are on the crystal's structure and ground state.", "In r²SCAN+rVV10, a gap as narrow as this crystal's is often half the real one, or less."]}, "run_times": {"this_property": ["r²SCAN+rVV10 single point with band energies, 2 runs (8 atoms, 128 k-points): 9 s (bands at 37 k-points) and 17 s (bands at 28 k-points) on 4 vCPUs (Intel Xeon).", "r²SCAN+rVV10 single point with band energies, 4 runs (8 atoms, 128 k-points): from 8 s (bands at 110 k-points) to 15 s (bands at 320 k-points) on 16 vCPUs (Intel Xeon), summing to 49 s.", "BoltzTraP2, band interpolation and Boltzmann transport (8 atoms, 4 bands, 305 irreducible k-points): 16 s on 4 vCPUs (AMD EPYC).", "Together these used 16 vCPU-minutes."]}}